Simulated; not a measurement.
{"formula": "Mg3Ga2Sn2", "space_group": "C2/m", "property": "plasma frequency and Fermi velocity", "method": {"name": "r²SCAN", "program": "The DFT code and BoltzTraP2 26.3.1", "known_error": "In our tests on 28 metals, its plasma frequencies missed the measured ones by 13% in the median and were mostly too high, most of all in the magnets Fe and FeSn, at 1.7 and 2.6 times the measured."}, "notes": ["BoltzTraP2 interpolated the bands from 935 irreducible k-points. The sums over the Fermi surface are at 300 K, without spin–orbit coupling. The plasma frequency is Drude's, unscreened. All electrons are taken to have one mean free path λ, which isn't calculated. Correlations that make electrons heavier are left out.", "The remaining notes are on the crystal's structure and ground state.", "r²SCAN puts grey tin, the reference for Sn, about 0.1 eV per atom too far below white tin, the metal (against the real difference in Mehl et al., arXiv:2010.07168). So a metal's formation energy can be about 0.1 eV too high for each Sn atom, as our fit to measured intermetallics also finds, with a wide scatter. That changes its energy above the hull only where elemental Sn is a competing phase."], "structure": {"cell": {"a": 14.397, "b": 4.293, "c": 5.261, "beta": 92.54}, "sites": [["Mg", "2a", 0, 0, 0], ["Mg", "4i", 0.2804, 0, 0.2686], ["Ga", "4i", 0.0911, 0, 0.5156], ["Sn", "4i", 0.3696, 0, 0.7922]], "relaxed_in": "r²SCAN", "starting_structure": "a calculated one from the Alexandria database"}, "values": {"plasma_frequency_eV": 4.72, "rms_fermi_velocity_1e5_m_per_s": 8.35, "resistivity_times_mean_free_path_1e-16_ohm_m2": 19.3, "lowest_plasma_frequency_eV": 3.72, "highest_plasma_frequency_eV": 5.21, "resistivity_times_mean_free_path_along_best_axis_1e-16_ohm_m2": 16.3, "resistivity_times_mean_free_path_along_worst_axis_1e-16_ohm_m2": 29.4}, "ground_state": {"method": "r²SCAN", "program": "dft", "energy_above_hull_meV_per_atom": 90, "magnetic_order": "none"}, "notes_on_the_results": {"notes": ["The plasma frequency is 5.21 eV normal to the bc plane, 5.09 along b and 3.72 along c, with a root mean square of 4.72. On their own k-mesh, these sums have 0.28 states per eV and atom at the Fermi level.", "The resistivity times λ is 16.3 × 10⁻¹⁶ Ω m² along a, 16.8 along b and 29.4 normal to the ab plane, with a harmonic mean of 19.3."]}, "run_times": {"this_property": ["r²SCAN single point with band energies, 5 runs (7 atoms, 270 k-points): from 4 s (bands at 137 k-points) to 13 s (bands at 368 k-points) on 16 vCPUs, summing to 41 s.", "BoltzTraP2, band interpolation and Boltzmann transport, 3 runs (7 atoms, 4 bands): from 8 s (137 irreducible k-points) to 9 s (935 irreducible k-points) on 4 vCPUs (Intel Xeon), summing to 25 s.", "Together these used 13 vCPU-minutes."]}}